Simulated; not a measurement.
{"formula": "FrKMnCl4", "space_group": "P2_1/m", "property": "refractive index and optical absorption", "method": {"name": "r²SCAN+U+rVV10 by independent particles, moved to HSE06's gap, without excitons, local fields, phonons or spin–orbit coupling", "program": "dft", "known_error": "We have no test on magnets, and in our tests on 54 other crystals with direct gaps over 1.2 eV, it missed the refractive index measured below the gap by 3% on average."}, "notes": ["In a magnet one shift for all transitions is crude, and those within an ion's own shell, which colour many such crystals, are missing.", "The onsets share the error of HSE06's gap. We have no test on such salts of divalent manganese, and in our tests on ten ionic halides without moments, to which it gave 4 to 6 eV, HSE06 was 1.1 to 2.6 eV narrower than the measured band gap.", "The remaining notes are on the crystal's structure and ground state.", "Nearly all the compounds of Fr from which the hull is built are copies of like elements' compounds, so a missing competing phase is likelier than usual.", "In our tests on five chlorides and bromides, the gap in r²SCAN with a U was up to 1.5 eV too narrow.", "r²SCAN+U+rVV10 can choose the wrong magnetic order, or give one to a crystal that really has none."], "caution": "The crystal's structure or ground state is in some doubt; see the notes after the results.", "structure": {"cell": {"a": 6.426, "b": 7.241, "c": 10.213, "beta": 113.92}, "sites": [["Fr", "2e", 0.1586, 0.25, 0.4066], ["K", "2e", 0.3113, 0.25, 0.9732], ["Mn", "2e", 0.6709, 0.25, 0.7897], ["Cl", "2e", 0.8897, 0.25, 0.6555], ["Cl", "2e", 0.8786, 0.25, 0.0406], ["Cl", "4f", 0.5652, 0.489, 0.2561]], "relaxed_in": "r²SCAN+U+rVV10 (U = 1.7 eV on Mn)", "starting_structure": "a guess, made by putting other elements into another crystal's structure, with its cell estimated from like compounds, by learned potentials and a fit to DFT's volumes"}, "values": {"refractive_index_at_long_wavelengths": 1.66, "electronic_permittivity": 2.77, "refractive_index_at_589_nm": 1.69, "refractive_index_at_589_nm_by_polarisation": {"along b": 1.68, "nearly perpendicular to the bc plane": 1.68, "at 3° from c": 1.7}, "birefringence_at_long_wavelengths": 0.015, "birefringence_at_589_nm": 0.016, "abbe_number": 44, "onset_of_direct_absorption_at_1_per_μm_eV": 5.46, "onset_above_band_gap_eV": 0.26, "onset_of_direct_absorption_at_10_per_μm_eV": 6.56, "direct_absorption_at_589_nm_per_μm": 0, "efficiency_of_an_ideal_solar_cell_0.5_μm_thick_by_direct_absorption_percent": 0.0}, "ground_state": {"method": "r²SCAN+U+rVV10", "program": "dft", "energy_above_hull_meV_per_atom": 52, "magnetic_order": "antiferromagnetic"}, "notes_on_the_results": {"notes": ["Every transition is moved up by 0.72 eV, which makes the least direct gap 5.20 eV, as in HSE06. That is also its band gap.", "The transition across r²SCAN+U+rVV10's least direct gap, at Γ, is weak: its Kane energy 2|p|²/m is 0.67 eV, as a mean over polarisations. The first transition at that point whose mean Kane energy is 1 eV or more lies 0.45 eV higher.", "Some polarisation reaches 1 per μm at 5.26 eV, and at 5.66 eV all of them do, a spread of 0.40 eV. The first polarisation lies along b and the last nearly perpendicular to the ab plane, 90° apart.", "Up to 12 eV, the mean ε₂, smoothed by 0.1 eV, has peaks of 2.2 at 7.0 eV and 3.6 at 8.9 eV.", "The remaining notes are on the crystal's structure and ground state.", "The crystal's relaxation moved far from the starting structure."]}, "run_times": {"this_property": ["HSE06 single point with band energies (14 atoms, 12 k-points, bands at 6 k-points, spin-polarised): 24 s on 32 vCPUs (Intel Xeon).", "r²SCAN+U+rVV10 single point with independent-particle optics, 2 runs (14 atoms, 90 k-points, spin-polarised): 74 s (1 k-point for the optics, 47 empty bands) and 10 min (86 empty bands, k·p interpolation between the k-points) on 16 vCPUs (Intel Xeon).", "Together these used 3.3 vCPU-hours."]}}